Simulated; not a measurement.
{"formula": "Ca13Al14", "space_group": "C2/m", "property": "Bader charges", "method": {"name": "r²SCAN, with Bader's analysis of the density", "program": "our DFT code", "known_error": "In our tests on over 100 crystals, our DFT code's and VASP's mean charges of an element differed by 0.01 e in the median, and by about 0.3 e at most, in perchlorates, where our DFT code's match a calculation with all the electrons."}, "notes": ["Sites are numbered by element in the order of the structure's list, and are given only where an element's atoms differ by 0.05 e or more.", "A Bader charge is not an oxidation state: in a salt it's usually smaller, and in an alloy it also counts how the atoms share the space.", "Our own script averages the atoms' charges, and gives any maximum of the density on a bond between two like atoms of a non-metal or metalloid to those atoms.", "Electrons between the atoms, as in an electride, count as an atom's unless the density has a maximum there."], "values": {"mean_charges_e": {"Ca": 1.28, "Al": -1.19}, "charges_of_unlike_sites_e": {"Ca1": 1.18, "Ca2": 1.29, "Ca3": 1.31, "Ca4": 1.27, "Ca5": 1.29, "Al1": -1.51, "Al2": -0.7, "Al3": -1.34, "Al4": -1.2, "Al5": -1.15, "Al6": -1.2}, "mean_basin_volumes_Å3": {"Ca": 16.4, "Al": 34.6}}, "structure": {"cell": {"a": 15.456, "b": 9.811, "c": 9.684, "beta": 108.32}, "sites": [["Ca", "2a", 0, 0, 0], ["Ca", "4i", 0.1958, 0, 0.5842], ["Ca", "4i", 0.4962, 0, 0.297], ["Ca", "8j", 0.1381, 0.2183, 0.2735], ["Ca", "8j", 0.1462, 0.2026, 0.8663], ["Al", "4g", 0, 0.355, 0], ["Al", "4h", 0, 0.2255, 0.5], ["Al", "4i", 0.0018, 0, 0.6566], ["Al", "4i", 0.2596, 0, 0.1566], ["Al", "4i", 0.3405, 0, 0.9328], ["Al", "8j", 0.1579, 0.3657, 0.5832]], "relaxed_in": "r²SCAN", "starting_structure": "a calculated one from the Materials Project"}, "ground_state": {"method": "r²SCAN", "program": "our DFT code", "energy_above_hull_meV_per_atom": 2, "magnetic_order": "none"}, "run_times": {"this_property": ["Our DFT code, r²SCAN single point with Bader charges (27 atoms, 144 k-points): 17 s on 16 vCPUs (AMD EPYC)."]}}